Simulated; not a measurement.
{"formula": "MgIn4", "space_group": "C2", "property": "relaxed structure and formation energy", "method": {"name": "r²SCAN", "program": "dft", "known_error": "On alloys and other crystals with few anions or none in our tests, it missed measured formation enthalpies by 0.05 eV per atom and volumes by 1.5% on average. Its competing phases and elements may have used any of our builds. Put on one zero, their energies agreed within 0.13 meV per atom in nine of ten, but about one magnetic run in fifty ended in another state."}, "notes": ["The hull is built from a list of measured and predicted phases of these elements, in the same method. Most of those were relaxed by a learned potential and then loosely by DFT, which in a few left the potential's cell as it was.", "The states at the Fermi level are averaged over about 0.1 eV.", "A label such as In1 counts that element's sites, in the structure's order.", "The formation energy is relative to hcp Mg and tetragonal In."], "caution": "Some of these results are doubtful; see the notes after them.", "structure": {"cell": {"a": 11.19, "b": 5.338, "c": 9.076, "beta": 106.9}, "sites": [["Mg", "4c", 0.2485, 0, 0.2541], ["In", "2a", 0, 0.1746, 0], ["In", "2b", 0, 0.4355, 0.5], ["In", "4c", 0.0043, 0.702, 0.2077], ["In", "4c", 0.168, 0.9761, 0.5445], ["In", "4c", 0.2609, 0.0043, 0.9091]], "relaxed_in": "r²SCAN", "before_relaxation": {"source": "a calculated one from the Alexandria database", "space_group": "C2", "cell": {"a": 11.094, "b": 5.401, "c": 9.358, "beta": 107.82}, "sites": [["Mg", "4c", 0.2433, 0, 0.252], ["In", "2a", 0, 0.1619, 0], ["In", "2b", 0, 0.4347, 0.5], ["In", "4c", 0.0078, 0.6573, 0.1998], ["In", "4c", 0.1714, 0.9676, 0.5454], ["In", "4c", 0.2439, 0.0065, 0.9042]]}}, "values": {"formation_energy_eV_per_atom": -0.026, "energy_above_hull_meV_per_atom": 47, "cohesive_energy_eV_per_atom": 2.29, "band_gap_eV": 0.0, "states_at_fermi_level_per_eV_per_atom": 0.43, "unenhanced_sommerfeld_coefficient_mJ_per_K2_per_mol_of_atoms": 1.02, "density_g_per_cm3": 6.19, "volume_Å3_per_atom": 25.93, "magnetic_order": "none", "dimensions_of_bonding": 3, "is_polar": true, "nearest_neighbours_Å": {"In–In": 3.02, "Mg–In": 3.02}, "neighbours": {"Mg": "10 In at 3.02 to 3.32 Å", "In1": "8 In (2 at 3.11, 2 at 3.14 and 4 at 3.38 Å) and 2 Mg at 3.19 Å", "In2": "6 In (2 at 3.02, 2 at 3.04 and 2 at 3.40 Å) and 2 Mg at 3.06 Å", "In3": "9 In at 3.02 to 3.74 Å and 2 Mg at 3.08 and 3.20 Å", "In4": "3 Mg (1 at 3.03, 1 at 3.11 and 1 at 3.32 Å) and 8 In at 3.04 to 3.67 Å", "In5": "3 Mg (1 at 3.02, 1 at 3.06 and 1 at 3.17 Å) and 8 In at 3.11 to 3.40 Å"}, "lowest_mixture_of_other_formulas": [{"formula": "Mg2In5", "space_group": "P4/mbm", "share_of_atoms": 0.7, "formation_energy_eV_per_atom": -0.096, "structure_is_by_analogy": true}, {"formula": "In", "space_group": "Cmce", "share_of_atoms": 0.3, "formation_energy_eV_per_atom": -0.019, "lies_below_the_elements_reference": true, "structure_is_by_analogy": true}], "energy_above_that_mixture_meV_per_atom": 47}, "notes_on_the_results": {"notes": ["DFT reaches this structure both by itself and after a learned potential has taken the relaxation's first steps. No distortion of lower symmetry was looked for, except any that an order of spins or orbitals brings, so the crystal may be unstable against one.", "Another structure of this formula, one built by analogy with a form of Mg₄TlIn₁₅, in space group P4/mmm, lies 24 meV per atom below the crystal. That structure has a formation energy of −0.051 eV per atom and 24.9 Å³ per atom, and is listed with 20 atoms in its primitive cell. On its own mesh of k-points, that structure's gap is zero in r²SCAN.", "No moments survive from a start with parallel spins."]}, "run_times": {"relaxation_and_ground_state": ["The learned potential PET-MAD, first guess at the structure, which DFT may not use (10 atoms): 12 s on 4 vCPUs (AMD EPYC).", "r²SCAN single point, 3 runs (10 atoms): from 11 s (144 k-points, light settings) to 37 s (48 k-points, spin-polarised) on 4 vCPUs (Intel Xeon), summing to 72 s.", "r²SCAN single point, 2 runs (10 atoms): 14 s (144 k-points, spin-polarised, light settings) and 18 s (384 k-points) on 16 vCPUs (Intel Xeon).", "r²SCAN relaxation, 4 runs (10 atoms): from 8 s (64 k-points, 7 steps) to 50 s (192 k-points, 12 steps) on 16 vCPUs (Intel Xeon), summing to 2.1 min.", "r²SCAN single point with band energies (10 atoms, 192 k-points, bands at 252 k-points): 41 s on 16 vCPUs (Intel Xeon).", "Together these used 59 vCPU-minutes."]}}